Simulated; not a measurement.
{"formula": "YNiPb", "space_group": "Pnma", "property": "Raman spectrum", "method": {"name": "harmonic modes at Γ, from force constants by perturbation theory in r²SCAN", "program": "The DFT code, with our own scripts for the modes and their symmetries", "known_error": "In our tests on 8 metals, half of 23 measured Raman lines were met within 2.1%, but three were 13 to 15% off."}, "notes": ["The lines' areas aren't calculated.", "The k-points can move a metal's low modes far: in our tests a denser mesh raised one by half in one metal, and made a large imaginary one real in another.", "The vibrations are calculated without spin–orbit coupling, which can shift them with such heavy atoms."], "caution": "Some of these results are doubtful; see the notes after them.", "structure": {"cell": {"a": 7.201, "b": 4.528, "c": 7.762}, "sites": [["Y", "4c", 0.0123, 0.25, 0.2052], ["Ni", "4c", 0.2966, 0.25, 0.9172], ["Pb", "4c", 0.1934, 0.25, 0.588]], "relaxed_in": "r²SCAN", "starting_structure": "a calculated one from the Open Quantum Materials Database"}, "values": {"lines_allowed_by_symmetry": 18, "strongest_line_cm-1": null, "strongest_line_percent_of_area": null, "strongest_line_efficiency_1e-9_per_cm_per_sr": null, "total_efficiency_1e-9_per_cm_per_sr": null, "lines": [{"frequency_cm-1": 49, "symmetry": "B1g", "kinetic_energy_and_motion": "Pb 62%, Y 23%, Ni 16%"}, {"frequency_cm-1": 50, "symmetry": "Ag", "kinetic_energy_and_motion": "Pb 71%, Y 20%"}, {"frequency_cm-1": 73, "symmetry": "Ag", "kinetic_energy_and_motion": "Pb 75%, Ni 23%"}, {"frequency_cm-1": 74, "symmetry": "B2g", "kinetic_energy_and_motion": "Pb 57%, Y 27%, Ni 16%"}, {"frequency_cm-1": 76, "symmetry": "B3g", "kinetic_energy_and_motion": "Pb 73%, Ni 27%"}, {"frequency_cm-1": 87, "symmetry": "B2g", "kinetic_energy_and_motion": "Pb 86%"}, {"frequency_cm-1": 98, "symmetry": "Ag", "kinetic_energy_and_motion": "Ni 64%, Y 32%"}, {"frequency_cm-1": 113, "symmetry": "Ag", "kinetic_energy_and_motion": "Y 74%, Ni 26%"}, {"frequency_cm-1": 118, "symmetry": "B2g", "kinetic_energy_and_motion": "Ni 70%, Pb 26%"}, {"frequency_cm-1": 125, "symmetry": "B3g", "kinetic_energy_and_motion": "Y 97%"}, {"frequency_cm-1": 139, "symmetry": "B2g", "kinetic_energy_and_motion": "Y 87%"}, {"frequency_cm-1": 145, "symmetry": "B1g", "kinetic_energy_and_motion": "Y 64%, Ni 32%"}, {"frequency_cm-1": 150, "symmetry": "Ag", "kinetic_energy_and_motion": "Y 72%, Pb 25%"}, {"frequency_cm-1": 166, "symmetry": "B2g", "kinetic_energy_and_motion": "Ni 96%"}, {"frequency_cm-1": 171, "symmetry": "B2g", "kinetic_energy_and_motion": "Y 76%, Pb 22%"}, {"frequency_cm-1": 179, "symmetry": "Ag", "kinetic_energy_and_motion": "Ni 75%, Pb 25%"}, {"frequency_cm-1": 187, "symmetry": "B3g", "kinetic_energy_and_motion": "Ni 70%, Pb 27%"}, {"frequency_cm-1": 189, "symmetry": "B1g", "kinetic_energy_and_motion": "Ni 53%, Pb 34%"}], "optical_modes_by_where_symmetry_allows_them": {"Raman": "6Ag + 3B1g + 6B2g + 3B3g", "infrared": "5B1u + 2B2u + 5B3u", "neither Raman nor infrared": "3Au"}}, "ground_state": {"method": "r²SCAN", "program": "dft", "energy_above_hull_meV_per_atom": 0, "magnetic_order": "none"}, "notes_on_the_results": {"notes": ["In r²SCAN the crystal has no gap, so any laser would be in resonance.", "A separate calculation of its harmonic spectrum, by frozen waves, found no imaginary mode at its own wavevectors.", "The remaining notes are on the crystal's structure and ground state.", "Learned potentials relaxed some other structures of this formula and put them higher, and DFT didn't calculate them, so one may still be lower."]}, "run_times": {"this_property": ["r²SCAN DFPT Γ-point phonons with their ground state (12 atoms, 360 k-points): 20 min on 16 vCPUs (AMD EPYC)."]}}